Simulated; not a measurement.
{"material": "PbSnO₃/Sr₀.₅Ca₀.₅Hf₀.₇₅Sn₀.₂₅O₃ on SrSnO₃(001)", "family": "junctions of perovskite oxides", "design": {"substrate": "SrSnO3", "face": "001", "first": "PbSnO3", "second": "Sr0.5Ca0.5Hf0.75Sn0.25O3"}, "junction": "PbSnO₃/Sr₀.₅Ca₀.₅Hf₀.₇₅Sn₀.₂₅O₃ on SrSnO₃(001)", "structure": "perovskite", "substrate": "SrSnO₃", "face": "(001)", "method": {"program": "dft", "version": "0.2.0 for most permittivities and relaxations of superlattices", "settings": "PAW at 520 eV. Each layer is relaxed in r²SCAN as a strained bulk crystal. Its band edges are those of a dielectric-dependent hybrid, which is PBE0 with its share of exact exchange set once to the inverse of the layer's electronic permittivity in r²SCAN. r²SCAN adds the shifts from a finer k-mesh and from spin–orbit coupling. The potentials at the atoms of an r²SCAN superlattice line up the two layers, whose middles are held while the interfaces relax, and the barriers are the mean of its two interfaces'."}, "check_against_measurements": {"summary": "The barrier for holes was compared with five measured junctions (Schafranek et al., 2011; Treske et al., 2015; Baniecki et al., 2017; Kim et al., 2019; Hoffmann et al., 2026), which are too few for a verdict. Two of the five are photoemission values that their authors think 0.3 and 0.4 eV too small, and two more junctions were left out since laboratories disagree. Its mean error was 0.58 eV in a value, more than the measured values' mean size of 0.34 eV, and 0.43 eV in a change between two junctions, which beats predicting no change (0.73 eV) only through one of the five. Two barriers calculated as 1.1 eV were measured as 0.16 and 0.30 eV, and one calculated as −0.54 eV as 0.15 eV. HSE06, which hadn't been chosen beforehand, did better on the same five, with 0.37 eV in a value and 0.16 eV in a change. The barrier for electrons did worse than predicting no change, with a mean error of 1.2 eV on six junctions, whose values were derived from valence offsets and gaps, or from tunnelling fits that their authors call underestimates (Kim et al., 2017 and 2019; Cho et al., 2021). Alloys and the gaps are unchecked.", "properties": {"barrier for holes": {"bar": "missed, with too few cases, an error in a change of 0.43 eV, against a bar of 0.35 and 0.73 for predicting no change, and an error in a value of 0.58 eV, against a bar of 0.17", "least_change_taken_as_resolved": "0.75 eV"}}, "failed": {"barrier for electrons": "an error in a change of 0.83 eV, against a bar of 0.13 and 0.27 for predicting no change"}}, "warnings": "An alloy is one small ordered cell, the interfaces are undoped, and the atoms don't vibrate. Whether a layer could be grown, or would relax its strain, separate or take another structure, is untested. Each bulk layer keeps a centre of inversion, so a ferroelectric is calculated unpolarised. The superlattice's free planes can polarise. In five junctions with a titanate, barring their moves in the plane changed the r²SCAN line-up by up to 0.05 eV. Relaxed in the DFT code's r²SCAN, eleven alloys' lattice constants lay from 0.1% below to 0.8% above the interpolated ones, so an alloy's strains can be out by that much. Two B cations in equal amounts are in rock-salt order, whose gap may be far from a random alloy's. The layers share an AO plane at one interface and a BO₂ plane at the other, and the barriers are the mean of the two. Those planes leave no charge even where the cations' valences differ, so any electron gas is left out.", "definitions": "The barrier for electrons is the second layer's conduction edge less the first's, and that for holes is the first's valence edge less the second's. Of the four methods, the last is the result, and the only one that the check against measurements speaks of. The substrate only sets the lattice in the plane. Strain is positive under tension, against a lattice that in an alloy is interpolated linearly between calculated ones.", "barriers_from_the_first_layer_into_the_second_eV": {"r²SCAN": {"electrons": 2.106, "holes": 0.587}, "HSE06": {"electrons": 2.229, "holes": 0.793}, "dielectric-dependent hybrid": {"electrons": 2.449, "holes": 1.156}, "that hybrid with spin–orbit coupling": {"electrons": 2.48, "holes": 1.115}}, "calculated_alignment": "straddling (type I)", "layers": [{"material": "PbSnO₃", "is_an_ordered_model_of_an_alloy": false, "strains_along_the_cell_vectors_in_the_plane_percent": [-0.63, -0.63], "principal_strains_in_the_plane_percent": [-0.63, -0.63], "strain_along_the_growth_percent": 0.58, "mean_bonds_A": {"Sn–O": 2.064}, "mean_B_O_B_angles_degrees": {"in the plane": 159.2, "across the plane": 160.7}, "electronic_permittivity_r2scan": 5.58, "share_of_exact_exchange": 0.179, "orbitals_of_the_edges_r2scan": {"valence": {"O 2p": 0.788, "Pb 6s": 0.2}, "conduction": {"O 2s": 0.125, "O 2p": 0.259, "Sn 5s": 0.562, "Pb 6s": 0.046, "Pb 6p": 0.008}}, "gap_eV": {"r²SCAN": 2.202, "HSE06": 2.887, "dielectric-dependent hybrid": 3.031, "that hybrid with spin–orbit coupling": 3.012}, "structure_before_relaxing_A": {"symbols": ["O", "O", "O", "O", "O", "O", "O", "O", "O", "O", "O", "O", "Sn", "Sn", "Sn", "Sn", "Pb", "Pb", "Pb", "Pb"], "cell": [[5.723, 0.0, 0.0], [0.0, 5.723, 0.0], [0.0, 0.0, 8.174699]], "positions": [[1.287675, 1.573825, -0.204379], [4.149175, 1.287675, 0.204379], [1.573825, 4.435325, -0.204379], [4.435325, 4.149175, 0.204379], [0.286134, 0.0, 2.043675], [2.575366, 2.8615, 2.043675], [1.287675, 1.573825, 4.291728], [4.149175, 1.287675, 3.882971], [1.573825, 4.435325, 4.291728], [4.435325, 4.149175, 3.882971], [-0.286134, 0.0, 6.131024], [3.147634, 2.8615, 6.131024], [0.0, 0.0, 0.0], [2.8615, 2.8615, 0.0], [0.0, 0.0, 4.087349], [2.8615, 2.8615, 4.087349], [2.8615, 0.0, 2.043675], [0.0, 2.8615, 2.043675], [2.8615, 0.0, 6.131024], [0.0, 2.8615, 6.131024]]}, "structure_after_relaxing_A": {"symbols": ["O", "O", "O", "O", "O", "O", "O", "O", "O", "O", "O", "O", "Sn", "Sn", "Sn", "Sn", "Pb", "Pb", "Pb", "Pb"], "cell": [[5.723, 0.0, 0.0], [0.0, 5.723, 0.0], [0.0, 0.0, 8.191152]], "positions": [[1.236367, 1.621794, 7.939925], [4.097867, 1.239706, 0.251227], [1.625133, 4.483294, 7.939925], [4.486633, 4.101206, 0.251227], [0.345741, 0.038711, 2.047788], [2.515759, 2.900211, 2.047788], [1.236367, 1.621794, 4.346803], [4.097867, 1.239706, 3.844349], [1.625133, 4.483294, 4.346803], [4.486633, 4.101206, 3.844349], [5.377259, -0.038711, 6.143364], [3.207241, 2.822789, 6.143364], [0.0, 0.0, 0.0], [2.8615, 2.8615, 0.0], [-0.0, 0.0, 4.095576], [2.8615, 2.8615, 4.095576], [2.876683, -0.092644, 2.047788], [-0.015183, 2.768856, 2.047788], [2.846317, 0.092644, 6.143364], [0.015183, 2.954144, 6.143364]]}}, {"material": "Sr₀.₅Ca₀.₅Hf₀.₇₅Sn₀.₂₅O₃", "is_an_ordered_model_of_an_alloy": true, "strains_along_the_cell_vectors_in_the_plane_percent": [0.46, 0.46], "principal_strains_in_the_plane_percent": [0.46, 0.46], "strain_along_the_growth_percent": -0.12, "mean_bonds_A": {"Hf–O": 2.083, "Sn–O": 2.073}, "mean_B_O_B_angles_degrees": {"in the plane": 152.7, "across the plane": 151.5}, "electronic_permittivity_r2scan": 4.02, "share_of_exact_exchange": 0.249, "orbitals_of_the_edges_r2scan": {"valence": {"O 2p": 0.982, "Hf 5p": 0.008, "Hf 4f": 0.008}, "conduction": {"O 2s": 0.226, "O 2p": 0.129, "Hf 6s": 0.074, "Hf 5d": 0.13, "Sn 5s": 0.266, "Sr 5s": 0.083, "Ca 4s": 0.079}}, "gap_eV": {"r²SCAN": 4.895, "HSE06": 5.909, "dielectric-dependent hybrid": 6.636, "that hybrid with spin–orbit coupling": 6.606}, "structure_before_relaxing_A": {"symbols": ["O", "O", "O", "O", "O", "O", "O", "O", "O", "O", "O", "O", "Hf", "Hf", "Hf", "Sn", "Sr", "Ca", "Sr", "Ca"], "cell": [[5.723, 0.0, 0.0], [0.0, 5.723, 0.0], [0.0, 0.0, 8.035018]], "positions": [[1.287675, 1.573825, -0.20087], [4.149175, 1.287675, 0.20087], [1.573825, 4.435325, -0.20087], [4.435325, 4.149175, 0.20087], [0.286158, 0.0, 2.008754], [2.575342, 2.8615, 2.008754], [1.287675, 1.573825, 4.218379], [4.149175, 1.287675, 3.816639], [1.573825, 4.435325, 4.218379], [4.435325, 4.149175, 3.816639], [-0.286158, 0.0, 6.026263], [3.147658, 2.8615, 6.026263], [0.0, 0.0, 0.0], [2.8615, 2.8615, 0.0], [0.0, 0.0, 4.017509], [2.8615, 2.8615, 4.017509], [2.8615, 0.0, 2.008754], [0.0, 2.8615, 2.008754], [2.8615, 0.0, 6.026263], [0.0, 2.8615, 6.026263]]}, "structure_after_relaxing_A": {"symbols": ["O", "O", "O", "O", "O", "O", "O", "O", "O", "O", "O", "O", "Hf", "Hf", "Hf", "Sn", "Sr", "Ca", "Sr", "Ca"], "cell": [[5.723, 0.0, 0.0], [0.0, 5.723, 0.0], [0.002825, 0.018679, 8.047038]], "positions": [[1.170716, 1.71479, 7.631688], [4.040627, 1.181295, 0.268823], [1.685199, 4.560384, 7.778215], [4.55511, 4.026889, 0.41535], [0.420951, 0.257747, 2.012802], [2.332751, 2.897352, 2.021603], [1.194437, 1.685702, 4.444246], [4.066639, 1.223781, 3.743647], [1.659186, 4.517898, 4.303391], [4.531388, 4.055977, 3.602792], [5.304874, -0.239068, 6.034237], [3.393074, 2.844327, 6.025435], [-0.0, 0.0, 0.0], [2.8615, 2.8615, 0.0], [0.001413, 0.00934, 4.023519], [2.862913, 2.87084, 4.023519], [2.892287, -0.188112, 2.02135], [-0.03859, 2.657639, 2.022891], [2.833538, 0.206791, 6.025688], [0.041415, 3.08404, 6.024147]]}}], "superlattice": {"thicknesses_A": {"PbSnO₃": 22.5, "Sr₀.₅Ca₀.₅Hf₀.₇₅Sn₀.₂₅O₃": 26.2}, "atoms_held": [1, 3, 6, 8, 11, 14, 17, 20, 23, 26, 29, 31, 34, 36, 39, 42, 45, 48, 51, 53, 56, 59, 63, 66, 70, 73, 76, 79, 82, 85, 89, 92, 95, 98, 102, 105, 108, 111, 115, 118], "structure_before_relaxing_A": {"symbols": ["O", "O", "O", "O", "O", "O", "O", "O", "O", "O", "O", "O", "O", "O", "O", "O", "O", "O", "O", "O", "O", "O", "O", "O", "O", "O", "O", "O", "O", "O", "O", "O", "O", "Sn", "Sn", "Sn", "Sn", "Sn", "Sn", "Sn", "Sn", "Sn", "Sn", "Sn", "Pb", "Pb", "Pb", "Pb", "Pb", "Pb", "Pb", "Pb", "Pb", "Pb", "Pb", "O", "O", "O", "O", "O", "O", "O", "O", "O", "O", "O", "O", "O", "O", "O", "O", "O", "O", "O", "O", "O", "O", "O", "O", "O", "O", "O", "O", "O", "O", "O", "O", "O", "O", "O", "O", "O", "O", "O", "Hf", "Hf", "Hf", "Hf", "Hf", "Hf", "Hf", "Hf", "Hf", "Hf", "Sn", "Sn", "Sn", "Sr", "Sr", "Sr", "Ca", "Ca", "Ca", "Sr", "Sr", "Sr", "Sr", "Ca", "Ca", "Ca"], "cell": [[5.723, 0.0, 0.0], [0.0, 5.723, 0.0], [0.009181, 0.060707, 48.678542]], "positions": [[1.245548, 1.682501, 48.427315], [1.236367, 1.621794, 7.939925], [1.236367, 1.621794, 16.131077], [4.097867, 1.239706, 8.442379], [4.097867, 1.239706, 16.633531], [1.634314, 4.544001, 48.427315], [1.625133, 4.483294, 7.939925], [1.625133, 4.483294, 16.131077], [4.486633, 4.101206, 8.442379], [4.486633, 4.101206, 16.633531], [0.345741, 0.038711, 2.047788], [0.345741, 0.038711, 10.23894], [0.345741, 0.038711, 18.430092], [2.515759, 2.900211, 2.047788], [2.515759, 2.900211, 10.23894], [2.515759, 2.900211, 18.430092], [1.236367, 1.621794, 4.346803], [1.236367, 1.621794, 12.537955], [1.236367, 1.621794, 20.729107], [4.097867, 1.239706, 3.844349], [4.097867, 1.239706, 12.035501], [4.097867, 1.239706, 20.226653], [1.625133, 4.483294, 4.346803], [1.625133, 4.483294, 12.537955], [1.625133, 4.483294, 20.729107], [4.486633, 4.101206, 3.844349], [4.486633, 4.101206, 12.035501], [4.486633, 4.101206, 20.226653], [5.377259, 5.684289, 6.143364], [5.377259, 5.684289, 14.334516], [3.207241, 2.822789, 6.143364], [3.207241, 2.822789, 14.334516], [3.207241, 2.822789, 22.525668], [0.0, -0.0, 0.0], [5.723, 5.723, 8.191152], [5.723, 5.723, 16.382304], [2.8615, 2.8615, 8.191152], [2.8615, 2.8615, 16.382304], [5.723, 5.723, 4.095576], [5.723, 5.723, 12.286728], [5.723, 5.723, 20.47788], [2.8615, 2.8615, 4.095576], [2.8615, 2.8615, 12.286728], [2.8615, 2.8615, 20.47788], [2.876683, 5.630356, 2.047788], [2.876683, 5.630356, 10.23894], [2.876683, 5.630356, 18.430092], [5.707817, 2.768856, 2.047788], [5.707817, 2.768856, 10.23894], [5.707817, 2.768856, 18.430092], [2.846317, 0.092644, 6.143364], [2.846317, 0.092644, 14.334516], [0.015183, 2.954144, 6.143364], [0.015183, 2.954144, 14.334516], [0.015183, 2.954144, 22.525668], [1.168597, 1.700781, 24.122077], [1.171422, 1.71946, 32.169115], [1.174247, 1.738139, 40.216153], [4.041333, 1.185965, 24.80625], [4.044158, 1.204644, 32.853288], [4.046983, 1.223323, 40.900326], [4.040627, 1.181295, 0.268823], [1.68308, 4.546375, 24.268604], [1.685905, 4.565054, 32.315642], [1.68873, 4.583733, 40.36268], [4.555816, 4.031559, 24.952777], [4.558641, 4.050238, 32.999815], [4.561466, 4.068917, 41.046853], [4.55511, 4.026889, 0.41535], [0.421657, 0.262417, 26.550229], [0.424482, 0.281096, 34.597267], [0.427307, 0.299775, 42.644305], [2.333457, 2.902022, 26.55903], [2.336282, 2.920701, 34.606068], [2.339107, 2.93938, 42.653106], [1.195143, 1.690372, 28.981673], [1.197968, 1.709051, 37.028711], [1.200793, 1.72773, 45.075749], [4.067345, 1.228451, 28.281074], [4.07017, 1.24713, 36.328112], [4.072995, 1.265809, 44.37515], [1.659892, 4.522568, 28.840818], [1.662717, 4.541247, 36.887856], [1.665542, 4.559926, 44.934894], [4.532094, 4.060647, 28.140219], [4.534919, 4.079326, 36.187257], [4.537744, 4.098005, 44.234295], [5.302755, 5.469923, 22.524626], [5.30558, 5.488602, 30.571664], [5.308405, 5.507281, 38.618702], [5.31123, 5.52596, 46.66574], [3.39378, 2.848997, 30.562862], [3.396605, 2.867676, 38.6099], [3.39943, 2.886355, 46.656938], [5.723706, 5.72767, 24.537427], [5.726531, 5.746349, 32.584465], [5.729356, 5.765028, 40.631503], [2.862206, 2.86617, 24.537427], [2.865031, 2.884849, 32.584465], [2.867856, 2.903528, 40.631503], [2.8615, 2.8615, -0.0], [5.725119, 5.73701, 28.560946], [5.727944, 5.755689, 36.607984], [5.730769, 5.774368, 44.655022], [2.863619, 2.87551, 28.560946], [2.866444, 2.894189, 36.607984], [2.869269, 2.912868, 44.655022], [2.892993, 5.539558, 26.558777], [2.895818, 5.558237, 34.605815], [2.898643, 5.576916, 42.652853], [5.685116, 2.662309, 26.560318], [5.687941, 2.680988, 34.607356], [5.690766, 2.699667, 42.654394], [2.831419, 0.192782, 22.516077], [2.834244, 0.211461, 30.563115], [2.837069, 0.23014, 38.610153], [2.839894, 0.248819, 46.657191], [0.042121, 3.08871, 30.561574], [0.044946, 3.107389, 38.608612], [0.047771, 3.126068, 46.65565]]}, "structure_after_relaxing_A": {"symbols": ["O", "O", "O", "O", "O", "O", "O", "O", "O", "O", "O", "O", "O", "O", "O", "O", "O", "O", "O", "O", "O", "O", "O", "O", "O", "O", "O", "O", "O", "O", "O", "O", "O", "Sn", "Sn", "Sn", "Sn", "Sn", "Sn", "Sn", "Sn", "Sn", "Sn", "Sn", "Pb", "Pb", "Pb", "Pb", "Pb", "Pb", "Pb", "Pb", "Pb", "Pb", "Pb", "O", "O", "O", "O", "O", "O", "O", "O", "O", "O", "O", "O", "O", "O", "O", "O", "O", "O", "O", "O", "O", "O", "O", "O", "O", "O", "O", "O", "O", "O", "O", "O", "O", "O", "O", "O", "O", "O", "O", "Hf", "Hf", "Hf", "Hf", "Hf", "Hf", "Hf", "Hf", "Hf", "Hf", "Sn", "Sn", "Sn", "Sr", "Sr", "Sr", "Ca", "Ca", "Ca", "Sr", "Sr", "Sr", "Sr", "Ca", "Ca", "Ca"], "cell": [[5.723, 0.0, 0.0], [0.0, 5.723, 0.0], [0.009181, 0.060707, 48.678542]], "positions": [[1.205207, 1.695398, 48.296556], [1.236367, 1.621794, 7.939925], [1.241199, 1.617656, 16.116363], [4.097867, 1.239706, 8.442379], [4.107436, 1.248667, 16.63133], [1.601925, 4.52116, 48.368243], [1.625133, 4.483294, 7.939925], [1.617473, 4.475929, 16.121356], [4.486633, 4.101206, 8.442379], [4.486316, 4.10259, 16.632931], [0.365588, 0.044653, 2.044044], [0.345741, 0.038711, 10.23894], [0.347512, 0.055752, 18.421549], [2.544409, 2.830229, 2.058955], [2.515759, 2.900211, 10.23894], [2.504577, 2.859206, 18.419566], [1.253383, 1.605174, 4.381574], [1.236367, 1.621794, 12.537955], [1.266932, 1.590282, 20.773496], [4.108704, 1.241846, 3.841439], [4.097867, 1.239706, 12.035501], [4.085953, 1.233921, 20.229069], [1.623819, 4.478887, 4.348704], [1.625133, 4.483294, 12.537955], [1.623443, 4.486223, 20.73237], [4.490242, 4.103393, 3.825086], [4.486633, 4.101206, 12.035501], [4.468866, 4.116606, 20.168148], [5.377961, 5.676061, 6.143003], [5.377259, 5.684289, 14.334516], [3.211802, 2.836756, 6.142815], [3.207241, 2.822789, 14.334516], [3.201122, 2.823814, 22.494607], [-0.006759, 0.002658, -0.011857], [5.723, 5.723, 8.191152], [5.726036, 5.723479, 16.37774], [2.8615, 2.8615, 8.191152], [2.858652, 2.864594, 16.378082], [5.732228, 5.725554, 4.094131], [5.723, 5.723, 12.286728], [5.71838, 5.71245, 20.463206], [2.857782, 2.8629, 4.097393], [2.8615, 2.8615, 12.286728], [2.862538, 2.878829, 20.45968], [2.895677, 5.685185, 2.070658], [2.876683, 5.630356, 10.23894], [2.886759, 5.665448, 18.433083], [5.688026, 2.804943, 2.046269], [5.707817, 2.768856, 10.23894], [5.697618, 2.771269, 18.4016], [2.841184, 0.086424, 6.14625], [2.846317, 0.092644, 14.334516], [0.01727, 2.953397, 6.148675], [0.015183, 2.954144, 14.334516], [0.042054, 2.898818, 22.487824], [1.221961, 1.663663, 24.252242], [1.171422, 1.71946, 32.169115], [1.173842, 1.738117, 40.212284], [4.085843, 1.222547, 24.809923], [4.044158, 1.204644, 32.853288], [4.04393, 1.224568, 40.8973], [4.054441, 1.178292, 0.219696], [1.726161, 4.582003, 24.320444], [1.685905, 4.565054, 32.315642], [1.685839, 4.585141, 40.362081], [4.553621, 4.051096, 24.95947], [4.558641, 4.050238, 32.999815], [4.558309, 4.071979, 41.051383], [4.520526, 4.061364, 0.25992], [0.407865, 0.244314, 26.558817], [0.424482, 0.281096, 34.597267], [0.421823, 0.308498, 42.646198], [2.341128, 2.909068, 26.576025], [2.336282, 2.920701, 34.606068], [2.333464, 2.941392, 42.649214], [1.198067, 1.691415, 28.977254], [1.197968, 1.709051, 37.028711], [1.18362, 1.745082, 45.076147], [4.072214, 1.232535, 28.288781], [4.07017, 1.24713, 36.328112], [4.059914, 1.267497, 44.371137], [1.664145, 4.525742, 28.853192], [1.662717, 4.541247, 36.887856], [1.666302, 4.572989, 44.917813], [4.537776, 4.058118, 28.147008], [4.534919, 4.079326, 36.187257], [4.531925, 4.102254, 44.25486], [5.364079, 5.699952, 22.490889], [5.302871, 5.48727, 30.575385], [5.308405, 5.507281, 38.618702], [5.322203, 5.560393, 46.664611], [3.397941, 2.848517, 30.5678], [3.396605, 2.867676, 38.6099], [3.368694, 2.876941, 46.652601], [5.734662, 5.701946, 24.547833], [5.726531, 5.746349, 32.584465], [5.727241, 5.768532, 40.632347], [2.866848, 2.873246, 24.567375], [2.865031, 2.884849, 32.584465], [2.865547, 2.904857, 40.630248], [2.853745, 2.872455, -0.016913], [5.725847, 5.733268, 28.568106], [5.727944, 5.755689, 36.607984], [5.726935, 5.785288, 44.656212], [2.86942, 2.881902, 28.571262], [2.866444, 2.894189, 36.607984], [2.856057, 2.913286, 44.649656], [2.890206, 5.567984, 26.559556], [2.895818, 5.558237, 34.605815], [2.894045, 5.577921, 42.651733], [5.693813, 2.644139, 26.570684], [5.687941, 2.680988, 34.607356], [5.685011, 2.707506, 42.664962], [2.830691, 0.164149, 22.476898], [2.835843, 0.215026, 30.567683], [2.837069, 0.23014, 38.610153], [2.834736, 0.22891, 46.661893], [0.044401, 3.088627, 30.562339], [0.044946, 3.107389, 38.608612], [0.02758, 3.139635, 46.679342]]}}, "run_times": ["r²SCAN relaxation of a strained layer in the DFT code, 4 runs (20 atoms): 47 to 132 s each on 16 vCPUs (Intel Xeon).", "r²SCAN bands and permittivity of a strained layer in the DFT code, 2 runs (20 atoms): 108 to 142 s each on 16 vCPUs (AMD EPYC, Intel Xeon).", "r²SCAN, HSE06, dielectric-dependent hybrid and spin–orbit levels of a strained layer in the DFT code, 2 runs (20 atoms): 116 to 360 s each on 16 vCPUs (AMD EPYC, Intel Xeon).", "r²SCAN relaxation of the superlattice (120 atoms): 223 s on 16 vCPUs (AMD EPYC)."]}